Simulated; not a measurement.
{"formula": "CsBaFe2Cl8", "space_group": "C2/m", "property": "relaxed structure and formation energy", "method": {"name": "r²SCAN+U+rVV10 (U = 2.5 eV on Fe)", "program": "dft", "known_error": "On oxides and halides with a U in our tests, it missed measured formation enthalpies by 0.03 eV per atom and volumes by 2% on average. Its competing phases and elements may have used any of our builds. Put on one zero, their energies agreed within 0.13 meV per atom in nine of ten, but about one magnetic run in fifty ended in another state."}, "notes": ["A learned potential took the relaxation's first steps, and DFT finished it. No distortion of lower symmetry was looked for, except any that an order of spins or orbitals brings, so the crystal may be unstable against one.", "The hull is built from a list of measured and predicted phases of these elements, in the same method. Most of those were relaxed by a learned potential and then loosely by DFT, which in a few left the potential's cell as it was.", "The energies of the metals with a U, and of O₂, F₂ and Cl₂, each have a shift that is fitted to measured formation enthalpies.", "The states at the Fermi level are averaged over about 0.1 eV.", "A label such as Cl1 counts that element's sites, in the structure's order.", "The formation energy is relative to bcc Cs, bcc Ba, Fe's fitted energy and Cl₂'s fitted energy.", "Our list of phases has no other structure of this formula, so none was compared.", "r²SCAN+U+rVV10 can choose the wrong magnetic order, or give one to a crystal that really has none."], "caution": "Some of these results are doubtful; see the notes after them.", "values": {"formation_energy_eV_per_atom": -1.706, "energy_above_hull_meV_per_atom": 114, "band_gap_eV": 0.0, "states_at_fermi_level_per_eV_per_atom": 0.73, "unenhanced_sommerfeld_coefficient_mJ_per_K2_per_mol_of_atoms": 1.73, "density_g_per_cm3": 2.94, "volume_Å3_per_atom": 31.33, "magnetic_order": "ferromagnetic", "kind_of_order_is_decided_in_this_method": false, "net_moment_μB_per_formula_unit": 9.0, "dimensions_of_bonding": 3, "is_polar": false, "nearest_neighbours_Å": {"Fe–Cl": 2.22, "Ba–Cl": 3.1, "Cs–Cl": 3.49}, "neighbours": {"Cs": "10 Cl (4 at 3.49, 2 at 3.51 and 4 at 3.95 Å)", "Ba": "10 Cl (4 at 3.10, 2 at 3.13 and 4 at 4.01 Å)", "Fe": "4 Cl (1 at 2.22, 2 at 2.26 and 1 at 2.29 Å) [FeCl₄ tetrahedron, angles 103 to 124°]", "Cl1": "1 Fe at 2.29 Å and 3 Ba (1 at 3.13 and 2 at 4.01 Å)", "Cl2": "1 Fe at 2.22 Å and 3 Cs (1 at 3.51 and 2 at 3.95 Å)", "Cl3": "1 Fe at 2.26 Å, 1 Ba at 3.10 Å and 1 Cs at 3.49 Å"}, "lowest_mixture_of_other_formulas": [{"formula": "Cs3Fe2Cl9", "space_group": "P6_3/mmc", "share_of_atoms": 0.389, "formation_energy_eV_per_atom": -1.696, "structure_is_from": "the Materials Project"}, {"formula": "BaCl2", "space_group": "Pnma", "share_of_atoms": 0.25, "formation_energy_eV_per_atom": -2.955, "structure_is_from": "the Materials Project"}, {"formula": "FeCl2", "space_group": "C2/m", "share_of_atoms": 0.25, "formation_energy_eV_per_atom": -1.217, "structure_is_from": "the Materials Project"}, {"formula": "FeCl3", "space_group": "R-3", "share_of_atoms": 0.111, "formation_energy_eV_per_atom": -1.054, "structure_is_from": "the Materials Project"}], "energy_above_that_mixture_meV_per_atom": 114}, "structure": {"cell": {"a": 9.887, "b": 7.039, "c": 10.844, "beta": 94.91}, "sites": [["Cs", "2a", 0, 0, 0], ["Ba", "2c", 0, 0, 0.5], ["Fe", "4i", 0.433, 0, 0.7397], ["Cl", "4i", 0.3173, 0, 0.5472], ["Cl", "4i", 0.3351, 0, 0.9164], ["Cl", "8j", 0.0725, 0.2459, 0.734]], "relaxed_in": "r²SCAN+U+rVV10 (U = 2.5 eV on Fe)", "before_relaxation": {"source": "a calculated one from the Alexandria database", "space_group": "C2/m", "cell": {"a": 10.878, "b": 7.497, "c": 10.99, "beta": 95.99}, "sites": [["Cs", "2a", 0, 0, 0], ["Ba", "2c", 0, 0, 0.5], ["Fe", "4i", 0.405, 0, 0.7286], ["Cl", "4i", 0.2884, 0, 0.5454], ["Cl", "4i", 0.3152, 0, 0.9], ["Cl", "8j", 0.0265, 0.2534, 0.727]]}}, "notes_on_the_results": {"notes": ["The crystal's relaxation moved far from the starting structure.", "Through its 10 Cl, Ba shares edges with 6 Ba and 4 Fe, and corners with 2 Fe. Through its 4 Cl, Fe shares edges with 2 Ba, and a corner with 1 Ba. That count leaves out Cs.", "The magnetic order is undecided, since the lowest states are too close to rank with confidence.", "Occupations of the d shells' natural orbitals, out of 1 for each spin, with U = 2.5 eV on Fe: Fe, majority 1.00 × 4, 0.99 and minority 0.59, 0.16, 0.15, 0.14, 0.07.", "The electrons with a U may settle in several states, and this is the lowest that a search found in this cell.", "Its Fermi level lies about 0.1 eV above a gap of about 1.4 eV, with 1 electron between them for every 12 atoms, and less than 0.1 eV below a gap of about 1.5 eV, with 1 hole between them for every 12 atoms.", "The crystal comes out as a metal with its U, which suits insulators: a U favours moments, and an order of charges or orbitals that would open a gap can be missed."]}, "run_times": {"relaxation_and_ground_state": ["The learned potential PET-OMat, first guess at the structure, which DFT may not use (12 atoms): 8 s on 4 vCPUs (Intel Xeon).", "r²SCAN+U+rVV10 single point, 6 runs (12 atoms): from 20 s (18 k-points, spin-polarised, light settings) to 43 s (30 k-points, spin-polarised) on 4 vCPUs (Intel Xeon), summing to 3.0 min.", "r²SCAN+U+rVV10 single point, 26 runs (spin-polarised): from 9 s (12 atoms, 64 k-points, light settings) to 60 s (12 atoms, 256 k-points) on 16 vCPUs, summing to 11 min.", "r²SCAN+U+rVV10 search for the lowest filling of the orbitals, 2 runs (12 atoms, 9 k-points, spin-polarised, light settings): 38 s to 4.4 min each on 4 vCPUs (Intel Xeon).", "r²SCAN+U+rVV10 relaxation, 2 runs (12 atoms, spin-polarised): 30 s (108 k-points, 2 steps) and 75 s (96 k-points, 8 steps) on 16 vCPUs (Intel Xeon).", "r²SCAN+U+rVV10 single point with band energies, 2 runs (12 atoms, 256 k-points, spin-polarised): 21 s (bands at 5 k-points) and 32 s (bands at 179 k-points) on 16 vCPUs (Intel Xeon).", "Together these used 4.1 vCPU-hours."]}}